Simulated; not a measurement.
{"series": "Y on Sr in cubic SrTiO₃", "what_changes": "the dopant's concentration, and with it the shape of its ordered array", "about": "These values are gathered from the members' own records, and the series may have further members that aren't given here. A pair of members is compared in the methods that have both. The methods disagree on it if two put it in opposite orders, each by more than any stated margin, and it's otherwise too close to tell if one is within that margin. Signs are counted likewise. A percentage is null where the mean size is within the margin. Agreement between methods doesn't show that they're right.", "quantities": [{"quantity": "free electrons for each dopant, with holes negative", "methods_and_checks": ["Plane-wave PAW calculations in VASP 6.6.1 (our patched build) of ordered supercells with the undoped lattice, on r²SCAN's structures (with rVV10 in a layered host), with no spin–orbit coupling. Our own script unfolds their bands onto the host's."], "members": [{"member": "3.7% of the Sr sites (6.2×10²⁰ cm⁻³)", "note": "Some starts went lower by distorting the host throughout the cell, and those forms weren't taken.", "r²SCAN": 1.0, "TASK": 1.0, "LAK": 1.0}, {"member": "6.25% of the Sr sites (1.0×10²¹ cm⁻³)", "note": "Some starts went lower by distorting the host throughout the cell, and those forms weren't taken.", "HSE06": 1.0, "r²SCAN": 1.0, "TASK": 1.0, "LAK": 1.0}, {"member": "12.5% of the Sr sites (2.1×10²¹ cm⁻³)", "note": "Some starts went lower by distorting the host throughout the cell, and those forms weren't taken.", "HSE06": 1.0, "r²SCAN": 1.0, "TASK": 1.0, "LAK": 1.0}], "agreement": {"margin": 0.15, "all methods": {"on_each_member's_sign": {"agree": 3, "disagree": 0}, "on_each_pair's_order": {"agree": 0, "disagree": 0, "too_close_to_tell": 3}}, "TASK against r²SCAN": {"on_each_member's_sign": {"agree": 3, "disagree": 0}, "on_each_pair's_order": {"agree": 0, "disagree": 0, "too_close_to_tell": 3}, "mean_difference": 0.0, "mean_absolute_difference_as_percent_of_the_mean_size": 0.0, "mean_absolute_difference_in_changes_between_members_as_percent_of_their_mean_size": null}, "LAK against r²SCAN": {"on_each_member's_sign": {"agree": 3, "disagree": 0}, "on_each_pair's_order": {"agree": 0, "disagree": 0, "too_close_to_tell": 3}, "mean_difference": 0.0, "mean_absolute_difference_as_percent_of_the_mean_size": 0.0, "mean_absolute_difference_in_changes_between_members_as_percent_of_their_mean_size": null}, "HSE06 against r²SCAN": {"on_each_member's_sign": {"agree": 2, "disagree": 0}, "on_each_pair's_order": {"agree": 0, "disagree": 0, "too_close_to_tell": 1}, "mean_difference": 0.0, "mean_absolute_difference_as_percent_of_the_mean_size": 0.0, "mean_absolute_difference_in_changes_between_members_as_percent_of_their_mean_size": null}}}, {"quantity": "the change in the gap between the host's band edges, at the undoped lattice, in eV", "methods_and_checks": ["Plane-wave PAW calculations in VASP 6.6.1 (our patched build) of ordered supercells with the undoped lattice, on r²SCAN's structures (with rVV10 in a layered host), with no spin–orbit coupling. Our own script unfolds their bands onto the host's. None of these functionals has the carriers' dynamical screening, which narrows a real doped crystal's gap, and only the hybrid has part of their exchange. The gap's narrowing by carriers missed our check: for Si in β-Ga₂O₃ and Zn in GaAs, HSE06 gave only about 12% of that inferred from measurements, and the meta-GGAs about 5%. For 11 isovalent dopants in tetrahedral hosts and In₂O₃, HSE06's change of gap, with the lattice free, always had the measured sign, and a median error of 0.02 eV, or 18% (15 to 34% in the meta-GGAs). It missed our check on the differences between one host's dopants. The array's shape matters. For 147 dopants in two shapes of cell, scaled to one concentration, r²SCAN's change of gap differed by a median of 0.012 eV (28% of it), and for one in ten by over 0.04 eV, or more than its own size. The edges are the host's own, at R and at Γ, and each is the mean of any states that the dopant splits, at one k-point of the cell. Its own states, a split-off one or another valley may lie further into the gap."], "members": [{"member": "3.7% of the Sr sites (6.2×10²⁰ cm⁻³)", "note": "Some starts went lower by distorting the host throughout the cell, and those forms weren't taken.", "r²SCAN": 0.063, "TASK": 0.071, "LAK": 0.063}, {"member": "6.25% of the Sr sites (1.0×10²¹ cm⁻³)", "note": "Some starts went lower by distorting the host throughout the cell, and those forms weren't taken.", "HSE06": 0.07, "r²SCAN": 0.103, "TASK": 0.118, "LAK": 0.104}, {"member": "12.5% of the Sr sites (2.1×10²¹ cm⁻³)", "note": "Some starts went lower by distorting the host throughout the cell, and those forms weren't taken.", "HSE06": 0.148, "r²SCAN": 0.203, "TASK": 0.234, "LAK": 0.206}], "agreement": {"margin": 0.01, "all methods": {"on_each_member's_sign": {"agree": 3, "disagree": 0}, "on_each_pair's_order": {"agree": 3, "disagree": 0}}, "TASK against r²SCAN": {"on_each_member's_sign": {"agree": 3, "disagree": 0}, "on_each_pair's_order": {"agree": 3, "disagree": 0}, "mean_difference": 0.018, "mean_absolute_difference_as_percent_of_the_mean_size": 14.6, "mean_absolute_difference_in_changes_between_members_as_percent_of_their_mean_size": 16.4}, "LAK against r²SCAN": {"on_each_member's_sign": {"agree": 3, "disagree": 0}, "on_each_pair's_order": {"agree": 3, "disagree": 0}, "mean_difference": 0.00133, "mean_absolute_difference_as_percent_of_the_mean_size": 1.1, "mean_absolute_difference_in_changes_between_members_as_percent_of_their_mean_size": 2.1}, "HSE06 against r²SCAN": {"on_each_member's_sign": {"agree": 2, "disagree": 0}, "on_each_pair's_order": {"agree": 1, "disagree": 0}, "mean_difference": -0.044, "mean_absolute_difference_as_percent_of_the_mean_size": 28.8, "mean_absolute_difference_in_changes_between_members_as_percent_of_their_mean_size": 22.0}}}, {"quantity": "the change in the gap once the lattice is free, in eV", "methods_and_checks": ["Plane-wave PAW calculations in VASP 6.6.1 (our patched build) of ordered supercells with the undoped lattice, on r²SCAN's structures (with rVV10 in a layered host), with no spin–orbit coupling. Our own script unfolds their bands onto the host's. None of these functionals has the carriers' dynamical screening, which narrows a real doped crystal's gap, and only the hybrid has part of their exchange. The gap's narrowing by carriers missed our check: for Si in β-Ga₂O₃ and Zn in GaAs, HSE06 gave only about 12% of that inferred from measurements, and the meta-GGAs about 5%. For 11 isovalent dopants in tetrahedral hosts and In₂O₃, HSE06's change of gap, with the lattice free, always had the measured sign, and a median error of 0.02 eV, or 18% (15 to 34% in the meta-GGAs). It missed our check on the differences between one host's dopants. The array's shape matters. For 147 dopants in two shapes of cell, scaled to one concentration, r²SCAN's change of gap differed by a median of 0.012 eV (28% of it), and for one in ten by over 0.04 eV, or more than its own size. The edges are the host's own, at R and at Γ, and each is the mean of any states that the dopant splits, at one k-point of the cell. Its own states, a split-off one or another valley may lie further into the gap. To that is added the undoped host's change of gap, in r²SCAN, under the strain that would free the doped cell."], "members": [{"member": "3.7% of the Sr sites (6.2×10²⁰ cm⁻³)", "note": "Some starts went lower by distorting the host throughout the cell, and those forms weren't taken.", "r²SCAN": 0.066, "TASK": 0.075, "LAK": 0.067}, {"member": "6.25% of the Sr sites (1.0×10²¹ cm⁻³)", "note": "Some starts went lower by distorting the host throughout the cell, and those forms weren't taken.", "HSE06": 0.076, "r²SCAN": 0.109, "TASK": 0.124, "LAK": 0.11}, {"member": "12.5% of the Sr sites (2.1×10²¹ cm⁻³)", "note": "Some starts went lower by distorting the host throughout the cell, and those forms weren't taken.", "HSE06": 0.16, "r²SCAN": 0.215, "TASK": 0.245, "LAK": 0.217}], "agreement": {"margin": 0.01, "all methods": {"on_each_member's_sign": {"agree": 3, "disagree": 0}, "on_each_pair's_order": {"agree": 3, "disagree": 0}}, "TASK against r²SCAN": {"on_each_member's_sign": {"agree": 3, "disagree": 0}, "on_each_pair's_order": {"agree": 3, "disagree": 0}, "mean_difference": 0.018, "mean_absolute_difference_as_percent_of_the_mean_size": 13.8, "mean_absolute_difference_in_changes_between_members_as_percent_of_their_mean_size": 14.1}, "LAK against r²SCAN": {"on_each_member's_sign": {"agree": 3, "disagree": 0}, "on_each_pair's_order": {"agree": 3, "disagree": 0}, "mean_difference": 0.00133, "mean_absolute_difference_as_percent_of_the_mean_size": 1.0, "mean_absolute_difference_in_changes_between_members_as_percent_of_their_mean_size": 0.7}, "HSE06 against r²SCAN": {"on_each_member's_sign": {"agree": 2, "disagree": 0}, "on_each_pair's_order": {"agree": 1, "disagree": 0}, "mean_difference": -0.044, "mean_absolute_difference_as_percent_of_the_mean_size": 27.2, "mean_absolute_difference_in_changes_between_members_as_percent_of_their_mean_size": 20.8}}}, {"quantity": "the Fermi level's depth into the conduction band, in eV", "methods_and_checks": ["Plane-wave PAW calculations in VASP 6.6.1 (our patched build) of ordered supercells with the undoped lattice, on r²SCAN's structures (with rVV10 in a layered host), with no spin–orbit coupling. Our own script unfolds their bands onto the host's. The rise of the absorption edge, or of the Fermi level over the valence edge, missed our check: for 10 donors in oxides and GaN, HSE06's was always above the measured one, by a median of 0.24 eV, or 82%, and the meta-GGAs' by 0.23 to 0.29 eV. It had the right order in 39 of the 41 pairs of one lab's samples that differ by over 0.05 eV. Between two shapes of cell, for 120 donors and acceptors in r²SCAN, the dopant's effect on the Fermi level differed by a median of 0.006 eV (2% of its depth), and for one in ten by over 0.04 eV (9%). Its effect on the mass differed by under 4% of the mass for nine in ten."], "members": [{"member": "3.7% of the Sr sites (6.2×10²⁰ cm⁻³)", "note": "Some starts went lower by distorting the host throughout the cell, and those forms weren't taken.", "r²SCAN": 0.112, "TASK": 0.103, "LAK": 0.108}, {"member": "6.25% of the Sr sites (1.0×10²¹ cm⁻³)", "note": "Some starts went lower by distorting the host throughout the cell, and those forms weren't taken.", "HSE06": 0.179, "r²SCAN": 0.154, "TASK": 0.14, "LAK": 0.15}, {"member": "12.5% of the Sr sites (2.1×10²¹ cm⁻³)", "note": "Some starts went lower by distorting the host throughout the cell, and those forms weren't taken.", "HSE06": 0.267, "r²SCAN": 0.23, "TASK": 0.212, "LAK": 0.225}], "agreement": {"margin": 0.03, "all methods": {"on_each_member's_sign": {"agree": 3, "disagree": 0}, "on_each_pair's_order": {"agree": 3, "disagree": 0}}, "TASK against r²SCAN": {"on_each_member's_sign": {"agree": 3, "disagree": 0}, "on_each_pair's_order": {"agree": 3, "disagree": 0}, "mean_difference": -0.0137, "mean_absolute_difference_as_percent_of_the_mean_size": 8.3, "mean_absolute_difference_in_changes_between_members_as_percent_of_their_mean_size": 7.6}, "LAK against r²SCAN": {"on_each_member's_sign": {"agree": 3, "disagree": 0}, "on_each_pair's_order": {"agree": 3, "disagree": 0}, "mean_difference": -0.00433, "mean_absolute_difference_as_percent_of_the_mean_size": 2.6, "mean_absolute_difference_in_changes_between_members_as_percent_of_their_mean_size": 0.8}, "HSE06 against r²SCAN": {"on_each_member's_sign": {"agree": 2, "disagree": 0}, "on_each_pair's_order": {"agree": 1, "disagree": 0}, "mean_difference": 0.031, "mean_absolute_difference_as_percent_of_the_mean_size": 16.1, "mean_absolute_difference_in_changes_between_members_as_percent_of_their_mean_size": 15.8}}}, {"quantity": "the electrons' optical mass, in free electron masses", "methods_and_checks": ["Plane-wave PAW calculations in VASP 6.6.1 (our patched build) of ordered supercells with the undoped lattice, on r²SCAN's structures (with rVV10 in a layered host), with no spin–orbit coupling. Our own script unfolds their bands onto the host's. The masses missed our check against measured plasma energies: for 10 pairs of host and dopant, HSE06's median error was 32%, and the meta-GGAs' 19 to 34%. In HSE06, Mo in In₂O₃ got no mass, and counts as a miss. P in Ge was within 1%, Sn in In₂O₃ about 10% too light, C in GaAs 45% too heavy, and Nb in SrTiO₃ 65% too light. Two labs' masses for Al in ZnO themselves differ by a factor of 1.8. Between two shapes of cell, for 120 donors and acceptors in r²SCAN, the dopant's effect on the Fermi level differed by a median of 0.006 eV (2% of its depth), and for one in ten by over 0.04 eV (9%). Its effect on the mass differed by under 4% of the mass for nine in ten."], "members": [{"member": "3.7% of the Sr sites (6.2×10²⁰ cm⁻³)", "note": "Some starts went lower by distorting the host throughout the cell, and those forms weren't taken.", "r²SCAN": 0.724, "TASK": 0.752, "LAK": 0.757}, {"member": "6.25% of the Sr sites (1.0×10²¹ cm⁻³)", "note": "Some starts went lower by distorting the host throughout the cell, and those forms weren't taken.", "HSE06": 0.687, "r²SCAN": 0.746, "TASK": 0.769, "LAK": 0.778}, {"member": "12.5% of the Sr sites (2.1×10²¹ cm⁻³)", "note": "Some starts went lower by distorting the host throughout the cell, and those forms weren't taken.", "HSE06": 0.734, "r²SCAN": 0.814, "TASK": 0.836, "LAK": 0.848}], "agreement": {"margin": 0.06, "all methods": {"on_each_member's_sign": {"agree": 3, "disagree": 0}, "on_each_pair's_order": {"agree": 1, "disagree": 0, "too_close_to_tell": 2}}, "TASK against r²SCAN": {"on_each_member's_sign": {"agree": 3, "disagree": 0}, "on_each_pair's_order": {"agree": 2, "disagree": 0, "too_close_to_tell": 1}, "mean_difference": 0.0243, "mean_absolute_difference_as_percent_of_the_mean_size": 3.2, "mean_absolute_difference_in_changes_between_members_as_percent_of_their_mean_size": null}, "LAK against r²SCAN": {"on_each_member's_sign": {"agree": 3, "disagree": 0}, "on_each_pair's_order": {"agree": 2, "disagree": 0, "too_close_to_tell": 1}, "mean_difference": 0.033, "mean_absolute_difference_as_percent_of_the_mean_size": 4.3, "mean_absolute_difference_in_changes_between_members_as_percent_of_their_mean_size": null}, "HSE06 against r²SCAN": {"on_each_member's_sign": {"agree": 2, "disagree": 0}, "on_each_pair's_order": {"agree": 0, "disagree": 0, "too_close_to_tell": 1}, "mean_difference": -0.0695, "mean_absolute_difference_as_percent_of_the_mean_size": 8.9, "mean_absolute_difference_in_changes_between_members_as_percent_of_their_mean_size": 30.9}}}, {"quantity": "the electrons' optical mass over that of the undoped host's rigid bands with as many, less one, in %", "methods_and_checks": ["Plane-wave PAW calculations in VASP 6.6.1 (our patched build) of ordered supercells with the undoped lattice, on r²SCAN's structures (with rVV10 in a layered host), with no spin–orbit coupling. Our own script unfolds their bands onto the host's. Between two shapes of cell, for 120 donors and acceptors in r²SCAN, the dopant's effect on the Fermi level differed by a median of 0.006 eV (2% of its depth), and for one in ten by over 0.04 eV (9%). Its effect on the mass differed by under 4% of the mass for nine in ten."], "members": [{"member": "3.7% of the Sr sites (6.2×10²⁰ cm⁻³)", "note": "Some starts went lower by distorting the host throughout the cell, and those forms weren't taken.", "r²SCAN": 2.0, "TASK": 1.0, "LAK": 2.0}, {"member": "6.25% of the Sr sites (1.0×10²¹ cm⁻³)", "note": "Some starts went lower by distorting the host throughout the cell, and those forms weren't taken.", "HSE06": 0.0, "r²SCAN": 2.0, "TASK": 2.0, "LAK": 2.0}, {"member": "12.5% of the Sr sites (2.1×10²¹ cm⁻³)", "note": "Some starts went lower by distorting the host throughout the cell, and those forms weren't taken.", "HSE06": 1.0, "r²SCAN": 4.0, "TASK": 4.0, "LAK": 4.0}], "agreement": {"margin": 8.0, "all methods": {"on_each_member's_sign": {"agree": 0, "disagree": 0, "too_close_to_tell": 3}, "on_each_pair's_order": {"agree": 0, "disagree": 0, "too_close_to_tell": 3}}, "TASK against r²SCAN": {"on_each_member's_sign": {"agree": 0, "disagree": 0, "too_close_to_tell": 3}, "on_each_pair's_order": {"agree": 0, "disagree": 0, "too_close_to_tell": 3}, "mean_difference": -0.333, "mean_absolute_difference_as_percent_of_the_mean_size": null, "mean_absolute_difference_in_changes_between_members_as_percent_of_their_mean_size": null}, "LAK against r²SCAN": {"on_each_member's_sign": {"agree": 0, "disagree": 0, "too_close_to_tell": 3}, "on_each_pair's_order": {"agree": 0, "disagree": 0, "too_close_to_tell": 3}, "mean_difference": 0.0, "mean_absolute_difference_as_percent_of_the_mean_size": null, "mean_absolute_difference_in_changes_between_members_as_percent_of_their_mean_size": null}, "HSE06 against r²SCAN": {"on_each_member's_sign": {"agree": 0, "disagree": 0, "too_close_to_tell": 2}, "on_each_pair's_order": {"agree": 0, "disagree": 0, "too_close_to_tell": 1}, "mean_difference": -2.5, "mean_absolute_difference_as_percent_of_the_mean_size": null, "mean_absolute_difference_in_changes_between_members_as_percent_of_their_mean_size": null}}}, {"quantity": "the lattice's mean linear strain over the dopants' density, in Å³", "methods_and_checks": ["r²SCAN in VASP 6.6.1 (our patched build): the stress of an ordered supercell, relaxed at the undoped lattice, over the host's stiffness. Against measured lattices, for 17 dopants in Si, Ge, diamond, GaAs, GaSb and two oxides, the median error in the strain over the dopants' density was 0.25 Å³, or 9%, with every sign right, which passed our check. In those oxides, Nb's in SrTiO₃ was 1% too large, and Sn's in In₂O₃ 37% too small. It has no layered host."], "members": [{"member": "3.7% of the Sr sites (6.2×10²⁰ cm⁻³)", "note": "Some starts went lower by distorting the host throughout the cell, and those forms weren't taken.", "r²SCAN": -0.82}, {"member": "6.25% of the Sr sites (1.0×10²¹ cm⁻³)", "note": "Some starts went lower by distorting the host throughout the cell, and those forms weren't taken.", "r²SCAN": -0.82}, {"member": "12.5% of the Sr sites (2.1×10²¹ cm⁻³)", "note": "Some starts went lower by distorting the host throughout the cell, and those forms weren't taken.", "r²SCAN": -0.8}]}]}